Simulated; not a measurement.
{"formula": "SrCaRhGa", "space_group": "R3m", "property": "relaxed structure and formation energy", "method": {"name": "r²SCAN+rVV10", "program": "dft", "known_error": "On layered crystals in our tests, it missed measured formation enthalpies by 0.08 eV per atom and volumes by 1.9% on average. Its competing phases and elements may have used any of our builds. Put on one zero, their energies agreed within 0.13 meV per atom in nine of ten, but about one magnetic run in fifty ended in another state."}, "notes": ["A learned potential took the relaxation's first steps, and DFT finished it. No distortion of lower symmetry was looked for, except any that an order of spins or orbitals brings, so the crystal may be unstable against one.", "The hull is built from a list of measured and predicted phases of these elements, in the same method. Most of those were relaxed by a learned potential and then loosely by DFT, which in a few left the potential's cell as it was.", "In our tests the cohesive energies of 22 transition metals missed by 0.4 eV per atom on average, and a compound carries its elements' errors in proportion.", "The states at the Fermi level are averaged over about 0.1 eV.", "Our list of phases has no other structure of this formula, so none was compared."], "structure": {"cell": {"a": 4.249, "c": 23.137}, "sites": [["Sr", "3a", 0, 0, 0], ["Ca", "3a", 0, 0, 0.1739], ["Rh", "3a", 0, 0, 0.4252], ["Ga", "3a", 0, 0, 0.7594]], "relaxed_in": "r²SCAN+rVV10", "before_relaxation": {"source": "a calculated one from the Alexandria database", "space_group": "R3m", "cell": {"a": 4.307, "c": 22.945}, "sites": [["Sr", "3a", 0, 0, 0], ["Ca", "3a", 0, 0, 0.175], ["Rh", "3a", 0, 0, 0.4262], ["Ga", "3a", 0, 0, 0.7602]]}}, "values": {"formation_energy_eV_per_atom": -0.498, "energy_above_hull_meV_per_atom": 60, "cohesive_energy_eV_per_atom": 3.75, "band_gap_eV": 0.0, "states_at_fermi_level_per_eV_per_atom": 0.68, "unenhanced_sommerfeld_coefficient_mJ_per_K2_per_mol_of_atoms": 1.59, "density_g_per_cm3": 4.14, "volume_Å3_per_atom": 30.15, "magnetic_order": "none", "dimensions_of_bonding": 2, "is_polar": true, "nearest_neighbours_Å": {"Rh–Ga": 2.45, "Ca–Ga": 3.09, "Sr–Rh": 3.25}, "neighbours": {"Sr": "3 Rh at 3.25 Å and 3 Ga at 3.26 Å", "Ca": "3 Ga at 3.09 Å and 3 Rh at 3.10 Å", "Rh": "3 Ga at 2.45 Å, 3 Ca at 3.10 Å and 3 Sr at 3.25 Å", "Ga": "3 Rh at 2.45 Å, 3 Ca at 3.09 Å and 3 Sr at 3.26 Å"}, "lowest_mixture_of_other_formulas": [{"formula": "CaRhGa", "space_group": "P4/nmm", "share_of_atoms": 0.75, "formation_energy_eV_per_atom": -0.744, "structure_is_from": "Alexandria"}, {"formula": "Sr", "share_of_atoms": 0.25}], "energy_above_that_mixture_meV_per_atom": 60}, "notes_on_the_results": {"notes": ["The strongest bonds, judged by their lengths, form layers, and the shortest contact between those is Sr–Ca at 4.43 Å.", "The formation energy is relative to fcc Sr (ferromagnetic in r²SCAN+rVV10, unlike the real metal; the moments lower that metal by about 8 meV per Sr atom), fcc Ca, fcc Rh and α-Ga.", "No moments survive from a start with parallel spins. The first, coarse run had moments, which died in the relaxation."]}, "run_times": {"relaxation_and_ground_state": ["The learned potential PET-MAD, first guess at the structure, which DFT may not use (4 atoms): 10 s on 4 vCPUs (Intel Xeon).", "r²SCAN+rVV10 single point, 3 runs (4 atoms): from 12 s (338 k-points, light settings) to 21 s (338 k-points, spin-polarised, light settings) on 4 vCPUs (AMD EPYC), summing to 50 s.", "r²SCAN+rVV10 relaxation, 3 runs (4 atoms): from 16 s (392 k-points, spin-polarised, 6 steps) to 20 s (2,048 k-points, 5 steps) on 16 vCPUs (AMD EPYC), summing to 54 s.", "r²SCAN+rVV10 single point with band energies (4 atoms, 400 k-points, bands at 213 k-points): 19 s on 4 vCPUs (AMD EPYC).", "Together these used 20 vCPU-minutes."]}}